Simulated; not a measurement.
{"what": "Modifying a surface, as before an etch: added Br, on bare Al(111)", "coverage": "3 Br atoms in the cell, which is 3.6 per nm², or 1/4 for each (1×1) cell of the unreconstructed face", "series": "The coverage changes, through 1, 3, 4, 6, 9 and 12 in the cell.", "method": "Plane-wave PAW DFT in our DFT code, with a smooth cutoff centred on 570 eV, a shifted 4×4 mesh, a dipole correction, and Gaussian smearing of 0.2 eV, extrapolated to zero. Slabs and gases were relaxed in r²SCAN+rVV10. RPBE and rev-vdW-DF2 are single points on the r²SCAN+rVV10 structures and lattice, and of those only rev-vdW-DF2 has dispersion. The cell keeps the untreated lattice, so a modified layer can be strained. Energies have no zero-point, thermal or spin–orbit terms, and none is a barrier. Each slab's energy had a search for lower electronic states, spin-polarised ones included. Each gas is the lowest of a few shapes, in each functional's own lowest spin, which needn't be the measured ground state.", "starting_surface": "Al₆₀, over 82.7 Å². The slab was cut from the bulk crystal, with 5 atomic layers. The lowest 2 are held at the bulk's places.", "search": "Basin hopping with short anneals, on the learned potentials PET-MAD-XS and PET-MAD-S (1.6), which have no spin, tried 7,288 structures, with the added atoms on the surface, in its bonds and beneath it. The lowest structures at a lower coverage (repeated at other sites) and with other added elements were also tried here, first on a learned potential. The structure shown was missed by this coverage's own search, and made by repeating a lower coverage's changes at other sites. The surface's own atoms could move, but none was added or lost. A structure didn't count if a molecule had come off, if two like added atoms had bonded, if one lay among the held atoms, or if it stood over 6 Å above the starting top. DFT calculated 18 of them and relaxed 15, with PET-MAD-S choosing the optimiser's steps. DFT ranked them without spin, apart from the few that had a search for lower states. The lowest in this cell needn't be the real surface's form, nor one that it can reach.", "known_errors": "This kind's check against measurements passed for structures, and missed for energies and levels. In r²SCAN+rVV10, 25 bond lengths of adatoms on metals, Si and Ge were off by a mean 1.3% (0.03 Å), and the commonest site was right in all 30 layers, though for I on Ni(100) the lowest structure was a rebuilt one, and not the measured overlayer. It overbound H, O, Cl and I on metals by a mean 12% of the bond to the free atom (0.41 eV in 14 cases, against a mark of 8%), and by 28% in the four with a halogen. On those 14, rev-vdW-DF2 erred by 12% and RPBE by 5%. They take the lowest calculated coverage, which can be below the measured one. In r²SCAN+rVV10, eight changes of a work function, ionisation energy or electron affinity were off by a mean 38% (0.51 eV, against a mark of 25%), and 11 of 12 measured signs were right. The largest error was 87% (2.6 eV), for O on diamond, where the search found a rebuilt layer that the real surface needn't have. Against nine measured enthalpies of reactions among main-group gases, the bare electronic energies were off by a mean 2% (0.16 eV) in r²SCAN+rVV10, 8% in RPBE, 5% in rev-vdW-DF2 and 2% in HSE06. Against four of tungsten's fluorides, which also lack spin–orbit coupling, r²SCAN+rVV10 overbound by a mean 7% (0.9 eV). Removal energies haven't been checked against measurements, and aren't etch rates. They can jump by several eV between coverages, with how well the hole heals. Of about 1,600 whose remaining atoms another calculation also reached, a fifth were over 10% lower with the rest in its lowest known form. RPBE's removal energies can be far below the others'. In one test each on Si, TiN and HfO₂, relaxing the slabs in RPBE at its own volume raised them by 1, 5 and 19% (up to 0.65 eV), which closed under a fifth of that difference. A second search, twice as hard and from another seed, ended over 0.05 eV a cell above or below the first in 3 of 78 plain overlayers, and in 33 of 76 rebuilt layers. Those 33 differed by a median 3% of the mean reaction energy (0.04 eV), and four by over 10%. On the same structures and one k-point, VASP differed from our DFT code by a mean 0.7% in both 173 reaction energies (0.01 eV) and 100 removal energies (0.03 eV).", "lowest_structure_in_r²SCAN+rVV10": "The added atoms lie on the surface, and break none of its back bonds.", "reaction_energies_eV (negative is downhill)": [{"reaction": "1/2 Br₂(g) → Br(surface)", "mean_from_the_starting_surface": {"r²SCAN+rVV10": -1.86, "RPBE": -1.46, "rev-vdW-DF2": -1.77}, "methods_on_its_sign": "they agree", "mean_from_1_to_3_in_the_cell": {"r²SCAN+rVV10": -1.84, "RPBE": -1.43, "rev-vdW-DF2": -1.75}}, {"reaction": "Br(g) → Br(surface)", "mean_from_the_starting_surface": {"r²SCAN+rVV10": -3.03, "RPBE": -2.57, "rev-vdW-DF2": -3.01}, "methods_on_its_sign": "they agree"}, {"reaction": "HBr(g) → Br(surface) + 1/2 H₂(g)", "mean_from_the_starting_surface": {"r²SCAN+rVV10": -1.33, "RPBE": -0.98, "rev-vdW-DF2": -1.32}, "methods_on_its_sign": "they agree"}], "taking_off_an_atom": {"about": "The energy to take one atom of the surface into the gas, alone or with ligands from within 5 Å. PET-MAD-S ranked up to 12 unlike atoms that have enough within that reach, mostly with only their own and the nearest others, and DFT relaxed what the easiest of those left behind. That had no further search, so each value is an upper bound on its reaction's energy in this cell. A lone atom was taken from a modified site. Bonds and moves are net changes, since a like atom can drop into the hole. Only these products were tried.", "from_this_surface": [{"leaves_as": "AlBr(g)", "its_unpaired_electrons_in_r²SCAN+rVV10": 0, "energy_eV": {"r²SCAN+rVV10": 2.34, "RPBE": 1.58, "rev-vdW-DF2": 1.9}, "methods_on_the_sign": "they agree", "bonds_cut": {"Al–Al": 9, "Al–Br": 1}, "net_bonds_gained_by_the_rest": {"Al–Br": 1}, "its_ligands": "It had none of its 1 ligand, and took 1 from other atoms.", "atoms_tried": 2, "largest_move_of_the_rest_Å": 1.72, "with_the_rest_in_its_lowest_known_form": {"about": "Another calculation reached a lower structure of the remaining atoms, by taking AlBr₂ off the surface with added Br (4 in the cell). Getting there from this one may take several hops, which weren't calculated.", "energy_eV": {"r²SCAN+rVV10": 2.22, "RPBE": 1.57, "rev-vdW-DF2": 1.85}}}], "from_the_starting_surface": [{"leaves_as": "Al(g)", "its_unpaired_electrons_in_r²SCAN+rVV10": 1, "energy_eV": {"r²SCAN+rVV10": 4.39, "RPBE": 3.73, "rev-vdW-DF2": 3.83}, "methods_on_the_sign": "they agree", "bonds_cut": {"Al–Al": 9}, "atoms_tried": 1, "largest_move_of_the_rest_Å": 0.04}]}, "the_modified_layer": {"about": "All in r²SCAN+rVV10, as means over each group. For the surface's own atoms, two numbers are the values before and after the modification. Bonds are judged by distance. A back bond joins two of the starting surface's atoms, other than H and terminal groups, and counts as broken once it's 25% longer or another atom has gone into it. ICOHP (more negative for a stronger covalent bond, and not a bond energy) and the bond order ICOBI come from our DFT code's own, still provisional projection, and compare only between bonds of the same elements. Bader's charges are left out where their basins are in doubt. Löwdin's depend on the projection, and show only trends.", "added_atoms": [{"atoms": "3 Br, bonded to 1 Al", "height_over_those_Å": 2.34, "Bader_charge_e": -0.76, "Löwdin_charge_e": -0.21, "Br–Al": {"length_Å": 2.342, "ICOHP_eV": -5.62, "ICOBI": 0.76}}], "lowest_and_highest_added_atom_over_the_starting_top_Å": [2.59, 2.59], "mean_distance_to_the_nearest_like_added_atom_Å": {"Br": 5.63}, "the_surface's_atoms": [{"atoms": "3 Al, bonded to 1 Br of the added atoms", "rise_Å": 0.25, "Bader_charge_e": [0.01, 0.84], "change_of_Löwdin_charge_e": 0.14, "back_bonds_an_atom": {"before": 9.0, "kept": 9.0}, "kept_back_bonds": {"to": "Al", "length_Å": [2.833, 2.915], "ICOHP_eV": [-1.97, -1.67], "ICOBI": [0.305, 0.245]}}], "broken_back_bonds_in_the_cell": 0}, "levels_eV": {"work_function_before_and_after": {"r²SCAN+rVV10": [4.19, 5.57], "RPBE": [4.02, 5.36], "rev-vdW-DF2": [4.24, 5.59]}, "its_change": {"r²SCAN+rVV10": 1.38, "RPBE": 1.34, "rev-vdW-DF2": 1.35}}, "other_structures": {"others_that_r²SCAN+rVV10_relaxed_to_within_0.01_to_0.2_eV_a_cell": 9, "some_with_other_sites_or_bonds (which needn't be the next lowest)": [{"r²SCAN+rVV10_energy_above_this_one_eV_a_cell": 0.01, "added_atoms": "2 Br bonded to 2 Al; 1 Br bonded to 1 Al. Broken bonds of the surface's own: 0."}, {"r²SCAN+rVV10_energy_above_this_one_eV_a_cell": 0.02, "added_atoms": "2 Br bonded to 1 Al; 1 Br bonded to 3 Al, in an fcc hollow. Broken bonds of the surface's own: 0."}, {"r²SCAN+rVV10_energy_above_this_one_eV_a_cell": 0.1, "added_atoms": "2 Br bonded to 2 Al; 1 Br bonded to 1 Al. Broken bonds of the surface's own: 7."}]}, "structure": {"about": "Relaxed in r²SCAN+rVV10, in Cartesian Å, and without its 36 deepest atoms.", "cell": [[9.77, 0.0, 0.0], [-4.885, 8.461, 0.0], [0.0, 0.0, 29.0]], "added": ["Br -0.81 4.23 13.89", "Br 4.08 1.41 13.89", "Br 4.09 7.07 13.89"], "others": ["Al -0.81 4.23 11.55", "Al 4.07 1.41 11.55", "Al 4.07 7.05 11.55", "Al 6.51 5.63 11.22", "Al 1.62 8.45 11.22", "Al 1.62 2.81 11.22", "Al 1.63 0.01 11.21", "Al -0.80 1.41 11.21", "Al -0.80 7.06 11.21", "Al 6.51 2.83 11.21", "Al 1.63 5.65 11.21", "Al 4.08 4.23 11.21", "Al -1.62 5.62 8.94", "Al 3.26 8.45 8.94", "Al 3.26 2.80 8.94", "Al 5.68 7.05 8.94", "Al 5.68 1.41 8.94", "Al 0.80 4.23 8.94", "Al 3.26 0.01 8.94", "Al -1.62 2.84 8.94", "Al 3.27 5.66 8.94", "Al 0.81 1.41 8.88", "Al 5.70 4.23 8.88", "Al 0.81 7.05 8.88"]}, "run_times": ["r²SCAN+rVV10 relaxation of the starting surface in our DFT code, with other functionals' single points (60 atoms): 284 s on 16 vCPUs (AMD EPYC).", "r²SCAN+rVV10 relaxations of a gas in our DFT code, with other functionals' single points, 6 runs (1 to 2 atoms): 29 to 1,029 s each on 8 vCPUs (AMD EPYC, AMD EPYC 9755).", "relaxations with the treatment undone, on the learned potential PET-MAD-S (1.6): 12 s on 32 vCPUs (Intel Xeon 6975P-C).", "r²SCAN+rVV10 relaxations of the surfaces that products leave behind, in our DFT code, with other functionals' single points, 2 runs (59 to 61 atoms): 225 to 458 s each on 32 vCPUs (AMD EPYC 9755, Intel Xeon).", "basin hopping on the learned potentials PET-MAD-XS and PET-MAD-S (1.6), 2 runs (63 atoms): 549 to 824 s each on 16 vCPUs (AMD EPYC).", "r²SCAN+rVV10 relaxations of a coverage's candidates in our DFT code, with other functionals' single points, 3 runs (63 atoms): 213 to 1,029 s each on 32 vCPUs (AMD EPYC, AMD EPYC 9755).", "relaxations with a learned potential, and not DFT, 2 runs (63 atoms): 1 to 2 s each on one shared H100."]}